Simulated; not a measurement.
{"step": "RhCl(PF3)* → RhCl* + PF3*", "face": "Rh(211)", "about": "Part of a network of reactions for the thermal atomic layer deposition of Rh on itself. The slab was cut from the crystal at rev-vdW-DF2's lattice (a = 3.811 Å), and is 8.4 Å thick, with its lowest 50% of atoms held. It has (111) terraces three atoms wide, between (100) steps. In rev-vdW-DF2's tests of this slab with Cl, CO and an adatom, a finer k-mesh than the energies' moved an energy of adsorption by up to 0.02 eV (1.3%), a wider cell (where the site was the same) by 0.006 eV (0.4%), and more held layers by 0.03 eV (1.7%), where the percentages are of those energies' mean size. The clean slab has no moment in rev-vdW-DF2, but r²SCAN+rVV10 has a magnetic state that is 2 meV an atom lower, which isn't used.", "method": "Plane-wave PAW DFT in our DFT code. rev-vdW-DF2 made the structures and vibrations, from starts that learned potentials proposed, and r²SCAN+rVV10, optB88-vdW and RPBE are single points on those structures. optB88-vdW is close kin to rev-vdW-DF2, so their agreement shows little, and RPBE has no dispersion, so it binds large fragments too weakly. A star marks what is adsorbed. Each fragment is alone in its cell on a clean face, where a film that grows is crowded and rough. Energies are electronic, with no zero-point energy unless they say so. The slab is Rh72, with its lowest 36 atoms held, in a cell of 1.07 nm² by 25 Å, with a dipole correction. Its k-mesh is 2×2 shifted for structures and 3×3 for energies, which are extrapolated from a Gaussian smearing of 0.2 eV. Each energy had a search for lower electronic states. rev-vdW-DF2's also tested for a magnet, and the other methods have spin only where it found one. Wavenumbers are with the slab held still, so by the reduced mass the stretch of a bond to one of its atoms is too low, by up to about half where that atom is much the lighter. Reactants and products are each at their lowest found, and apart, from runs that aren't among those timed here. Atoms count as bonded within 1.22 times the sum of their covalent radii plus 0.1 Å, and hollows of different stacking aren't told apart.", "search": "The learned potential PET-MAD began 18 scans and 40 guesses with the bonds half made, and refined the lowest, which it also tried at 24 other places. Another learned potential climbed from 32 copies of the lowest tops. DFT tried 2 of the lowest paths, and a lower one may exist. Moves between sites and conformers are taken to be faster than the step. One calculator jumped between all these structures, which is the likely cause of any warning on its trajectory's energy.", "known_errors": ["Against 15 barriers of small molecules on Ru, Rh, Ir and NiAl, derived from measurements (three are those of functionals that match molecular beams, one of them RPBE), the mean absolute error was 0.41 eV (46% of the mean size) in rev-vdW-DF2, 0.50 (55%) in r²SCAN+rVV10, 0.35 (39%) in optB88-vdW and 0.16 (18%) in RPBE. On average rev-vdW-DF2 put the 7 from the gas 0.56 eV (77%) too low, the 5 splittings on the surface 0.29 eV (31%) too low and the 3 recombinations 0.28 eV (22%) too high. In rev-vdW-DF2, 29 differences between them of over 0.2 eV (0.87 on average) were 58% off, and 86% had the right sign. So rev-vdW-DF2 missed our pass mark (0.2 eV and 25%, with differences under 50% off and 85% right in sign). RPBE met it. Trends between faces are barely tested. No measured case had a halogen, a precursor or a large ligand, or was on Mo or a silicide.", "In all 26 whole reactions that were checked against tabulated enthalpies (of metal halides, carbonyls and RuO₄), all four methods put the way from the gaseous precursor to the film too far uphill, by a mean 1.6 to 1.9 eV a molecule (47% to 57% of the mean size). Their spread doesn't show this error, and how it's shared among the steps is unknown.", "A random 162 steps were searched again on PET-MAD alone, about three times as hard and from another seed. In rev-vdW-DF2 its top was over 0.1 eV lower (about 14% of a typical barrier) in 24, and that much higher in 11. Only 10 of the lower ones were converged saddles that lead to the products, and those were at most 0.5 eV lower.", "As a test of the program alone, VASP made r²SCAN+rVV10 single points on the same structures for 1099 steps of smaller fragments without spin. Its barriers differed from our DFT code's by a mean 0.004 eV (0.6% of their mean size), and by at most 0.03."], "outcome": "The top is a saddle that was converged on DFT's forces, with a negative curvature along its mode. DFT relaxations from its two sides gave the structures before and after it. Those could stop at 0.05 eV/Å, so either may be a shelf and no true minimum.", "top_above_the_reactants_eV": {"rev-vdW-DF2": 0.27, "r²SCAN+rVV10": 0.17, "optB88-vdW": 0.36, "RPBE": 0.46, "range": "0.29 eV, 92% of their mean size (0.19 eV without RPBE)"}, "reaction_energy_eV": {"rev-vdW-DF2": -0.22, "r²SCAN+rVV10": -0.26, "optB88-vdW": -0.18, "RPBE": -0.29, "range": "0.11 eV, 46% of their mean size (0.08 eV without RPBE)", "signs": "agree"}, "rates": {"about": "By transition-state theory, at kT/h over the highest in free energy of the top and the two sides, with no tunnelling, diffusion or count of equivalent paths. Where two fragments meet, a constant is per site, and is to be multiplied by both coverages. The adsorbate's atoms vibrate harmonically on a rigid slab, with imaginary modes and those under 50 cm⁻¹ raised to that, which understates the entropy of what is loosely bound.", "°C": [200, 300, 400], "forward": {"rev-vdW-DF2_zero_point_change_to_the_top_eV": -0.02, "rev-vdW-DF2_prefactor_over_the_top_at_300_°C_per_s": "1.2e+12", "log10_rate_constant_per_s": {"rev-vdW-DF2": [9.4, 9.9, 10.2], "r²SCAN+rVV10": [10.5, 10.8, 11.0], "optB88-vdW": [8.5, 9.1, 9.6], "RPBE": [7.4, 8.2, 8.8], "range": [3.1, 2.6, 2.2], "range_without_RPBE": [2.0, 1.7, 1.4]}}, "backward": {"rev-vdW-DF2_zero_point_change_to_the_top_eV": -0.02, "rev-vdW-DF2_prefactor_over_the_top_at_300_°C_per_s": "2.3e+12", "log10_rate_constant_per_s": {"rev-vdW-DF2": [7.3, 8.2, 8.8], "r²SCAN+rVV10": [8.0, 8.8, 9.3], "optB88-vdW": [6.9, 7.8, 8.5], "RPBE": [4.6, 5.9, 6.9], "range": [3.4, 2.9, 2.4], "range_without_RPBE": [1.1, 1.0, 0.8]}}}, "in_rev-vdW-DF2": {"apart": {"RhCl(PF3)*": "Rh to 5 Rh; Cl to 1 Rh", "RhCl*": "Rh to 5 Rh; Cl to 2 Rh", "PF3*": "P to 1 Rh"}, "along_the_path": {"before": {"eV_against_the_top_on_the_structures_mesh": -0.2, "parting_Rh1–P4_Å": 2.34, "bonded": "Rh to 5 Rh; Cl to 2 Rh; P to 1 Rh"}, "top": {"eV_against_the_top_on_the_structures_mesh": 0.0, "parting_Rh1–P4_Å": 2.86, "bonded": "Rh to 5 Rh; Cl to 2 Rh; P to 3 Rh"}, "after": {"eV_against_the_top_on_the_structures_mesh": -0.2, "parting_Rh1–P4_Å": 3.34, "bonded": "Rh to 5 Rh; Cl to 2 Rh; P to 3 Rh"}}, "at_the_top": {"bonds_to_the_slab_Å": {"Rh1–Rh(s)": [2.56, 2.56, 2.6, 2.67, 2.67], "Cl2–Rh(s)": [2.44, 2.44], "P4–Rh(s)": [2.2, 2.83, 2.85]}, "own_bonds_Å": {"Rh1–Cl2": 2.4, "Rh1–P4": 2.86, "F3–P4": 1.59, "P4–F5": 1.59, "P4–F6": 1.62}, "bader_charge_e": -0.35, "bader_charges_e": {"Rh1": 0.15, "Cl2": -0.38, "F3": -0.8, "P4": 2.28, "F5": -0.8, "F6": -0.79}, "work_function_eV": {"clean": 5.15, "with_it": 5.36}, "d_band_centre_of_the_bonded_atoms_when_clean_eV": -1.71, "largest_move_of_a_slab_atom_Å": 0.25, "wavenumbers_cm-1": "96i 32 52 98 118 118 124 152 161 173 195 255 303 333 480 713 766 773", "structure_Å": "Rh1 0.00 0.00 0.75; Cl2 -1.28 -1.57 2.05; F3 2.27 0.85 2.54; P4 1.72 2.09 1.69; F5 0.41 2.38 2.55; F6 2.61 3.17 2.48; Rh(s) -1.00 0.95 -1.39; Rh(s) 1.13 -0.79 -1.39; Rh(s) 1.45 1.78 -0.48; Rh(s) -2.45 -0.79 0.06; Rh(s) -0.28 -2.56 0.06; Rh(s) 1.75 4.38 0.00; Rh(s) 3.94 2.59 0.00"}}, "run_times": ["a search for a fragment's poses with the learned potential PET-MAD (78 atoms): 727 s on 16 vCPUs (AMD EPYC).", "a search for a step's saddles with the learned potential PET-MAD (78 atoms): 1,624 s on 16 vCPUs (Intel Xeon).", "rev-vdW-DF2 search for a saddle and its ends in our DFT code, with the learned potential PET-MAD choosing the steps, 2 runs (78 atoms): 779 to 1,234 s each on 16 vCPUs (AMD EPYC).", "rev-vdW-DF2 relaxation of a slab in our DFT code (72 atoms): 34 s on 16 vCPUs (AMD EPYC).", "rev-vdW-DF2 single point on a slab in our DFT code, with a search for lower electronic states, 3 runs (72 to 78 atoms): 25 to 483 s each on 16 vCPUs (AMD EPYC).", "r²SCAN+rVV10 single point on a slab in our DFT code, with a search for lower electronic states, 2 runs (72 to 78 atoms): 122 to 192 s each on 16 vCPUs (AMD EPYC).", "optB88-vdW single point on a slab in our DFT code, with a search for lower electronic states, 2 runs (72 to 78 atoms): 38 to 209 s each on 16 vCPUs (AMD EPYC, Intel Xeon).", "RPBE single point on a slab in our DFT code, with a search for lower electronic states, 2 runs (72 to 78 atoms): 29 to 146 s each on 16 vCPUs (AMD EPYC, Intel Xeon).", "searches for saddles and their ends with a learned potential, and not DFT (78 atoms): 23 s on one shared H100.", "rev-vdW-DF2 force constants of an adsorbate by finite differences in our DFT code (78 atoms): 2,260 s on 16 vCPUs (Intel Xeon)."]}